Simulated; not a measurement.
{"formula": "SrZn2Al", "space_group": "Cmcm", "property": "Bader charges", "method": {"name": "r²SCAN, with Bader's analysis of the density", "program": "our DFT code", "known_error": "In our tests on over 100 crystals, our DFT code's and VASP's mean charges of an element differed by 0.01 e in the median, and by about 0.3 e at most, in perchlorates, where our DFT code's match a calculation with all the electrons."}, "notes": ["A Bader charge is not an oxidation state: in a salt it's usually smaller, and in an alloy it also counts how the atoms share the space.", "Our own script averages the atoms' charges, and gives any maximum of the density on a bond between two like atoms of a non-metal or metalloid to those atoms.", "Electrons between the atoms, as in an electride, count as an atom's unless the density has a maximum there."], "values": {"mean_charges_e": {"Sr": 1.33, "Zn": -0.87, "Al": 0.42}, "mean_basin_volumes_Å3": {"Sr": 20.7, "Zn": 25.7, "Al": 17.1}}, "structure": {"cell": {"a": 4.301, "b": 11.744, "c": 7.065}, "sites": [["Sr", "4c", 0, 0.0578, 0.25], ["Zn", "8f", 0, 0.3391, 0.067], ["Al", "4c", 0, 0.7744, 0.25]], "relaxed_in": "r²SCAN", "starting_structure": "a calculated one from the Alexandria database"}, "ground_state": {"method": "r²SCAN", "program": "our DFT code", "energy_above_hull_meV_per_atom": 65, "magnetic_order": "none"}, "run_times": {"this_property": ["Our DFT code, r²SCAN single point with Bader charges (8 atoms, 540 k-points): 25 s on 4 vCPUs (AMD EPYC)."]}}